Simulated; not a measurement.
{"formula": "GaSnSbO6", "space_group": "P-31c", "property": "Mössbauer parameters", "of": {"nucleus": "121Sb"}, "method": {"name": "r²SCAN", "program": "dft", "known_error": "In our tests its isomer shifts missed 16 measured ones by 0.5 mm/s on average, and its quadrupole couplings missed 83 measured ones of various elements, three of them Sb's, by 10% in the median."}, "notes": ["The parameters are for atoms at rest. Velocities are for the γ ray of 37.13 keV. The coupling is eQVzz, for the ground level's tabulated quadrupole moment Q of −543 mb (Stone, IAEA, INDC(NDS)-0833, 2021).", "The isomer shift is against InSb, from the density at the nucleus by a straight line that is fitted to the measured shifts of 16 sites. In our tests that line put InSb itself at +0.47 mm/s, and not at zero. How well it ranks similar crystals hasn't been tested.", "Spin–orbit coupling is left out, which can move the gradients at and beside Sn and Sb. In our tests it moved some heavy elements' by next to nothing, and Bi's in Bi₂Se₃ by over half.", "The remaining notes are on the crystal's structure and ground state.", "The gap of an oxide of Zn, Cd, In or tetravalent Sn in r²SCAN is often half the real one."], "structure": {"cell": {"a": 5.071, "c": 8.902}, "sites": [["Ga", "2c", "1/3", "2/3", 0.25], ["Sn", "2b", 0, 0, 0], ["Sb", "2d", "2/3", "1/3", 0.25], ["O", "12i", 0.0008, 0.3435, 0.1304]], "relaxed_in": "r²SCAN", "starting_structure": "a calculated one from the Alexandria database"}, "values": {"sites": {"Sb": {"isomer_shift_mm_per_s": 8.29, "quadrupole_coupling_mm_per_s": -1.51, "Vzz_1e21_V_per_m2": 3.44, "asymmetry": 0, "Vzz_axis": "along c"}}}, "ground_state": {"method": "r²SCAN", "program": "dft", "energy_above_hull_meV_per_atom": 50, "magnetic_order": "none"}, "notes_on_the_results": {"notes": ["By Löwdin's projections, Sb's valence shell holds 0.96 s and 1.74 p electrons, of which the p orbital along the axis of Vzz holds 0.58 electrons, and the two across it 0.58 each on average. These counts move charge from anions to cations, so they compare only between sites with like neighbours, and to about 0.03 electron. In our tests an imbalance of under 0.2 electron followed the gradient poorly. In a few test crystals an s electron was worth about −19 mm/s of shift, and a p electron +1."]}, "run_times": {"this_property": ["r²SCAN single point with electric field gradients (18 atoms, 320 k-points): 13 s on 4 vCPUs (AMD EPYC).", "r²SCAN single point (18 atoms, 320 k-points): 32 s on 4 vCPUs (Intel Xeon).", "Together these used 3.0 vCPU-minutes."]}}